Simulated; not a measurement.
{"formula": "AcHI2", "space_group": "R3m", "property": "effective masses", "method": {"name": "r²SCAN+rVV10 without spin–orbit coupling or phonons, as the bare bands' conductivity masses, averaged over each edge's carriers at 300 K", "program": "The DFT code and BoltzTraP2 26.3.1", "known_error": "In our tests against HSE06 with spin–orbit coupling, r²SCAN's mean masses were 8% off for the electrons of 12 semiconductors and 13% off for the holes of nine, which were mostly too light."}, "notes": ["A carrier's mass is the harmonic mean over directions.", "The distance to the next band is the least at one k-point, among the states within 0.1 eV of the edge.", "Spin–orbit coupling on its heavy atoms can change the masses markedly.", "Coordinates of k are in the reciprocal axes of the conventional cell.", "The remaining notes are on the crystal's structure and ground state.", "The gap of a halide in r²SCAN+rVV10 is typically 25 to 35% too narrow, by our tests.", "With spin–orbit coupling a gap in r²SCAN+rVV10 is usually too narrow, so it needn't be nearer the real one than the gap without."], "structure": {"cell": {"a": 4.374, "c": 23.629}, "sites": [["Ac", "3a", 0, 0, 0], ["H", "3a", 0, 0, 0.3333], ["I", "3a", 0, 0, 0.5719], ["I", "3a", 0, 0, 0.7614]], "relaxed_in": "r²SCAN+rVV10", "starting_structure": "a calculated one from the Alexandria database"}, "values": {"electron_mass_mₑ": 0.61, "electron_masses_by_direction_mₑ": {"in the ab plane": 0.45, "along c": 2.3}, "electron_density_of_states_mass_mₑ": 0.76, "effective_density_of_conduction_states_at_300_K_per_cm3": 1.7e+19, "conduction_bottom_at": "zone-boundary point k = (0, 0, 1.5)", "distance_to_the_next_conduction_band_eV": 0.42, "hole_mass_mₑ": 2.0, "hole_masses_by_direction_mₑ": {"in the ab plane": 1.7, "along c": 2.9}, "hole_density_of_states_mass_mₑ": 3.8, "effective_density_of_valence_states_at_300_K_per_cm3": 1.9e+20, "valence_top_at": "zone-boundary point k = (0, 0, 1.5)", "distance_to_the_next_valence_band_eV": 0.29}, "ground_state": {"method": "r²SCAN+rVV10", "program": "dft", "energy_above_hull_meV_per_atom": 0, "magnetic_order": "none"}, "run_times": {"this_property": ["r²SCAN+rVV10 single point with band energies, 5 runs (4 atoms, 81 k-points): from 10 s (bands at 8 k-points) to 34 s (bands at 253 k-points) on 4 vCPUs, summing to 95 s.", "r²SCAN+rVV10 single point with band energies, 2 runs (4 atoms, 81 k-points, bands at 320 k-points): 10 s each on 16 vCPUs (AMD EPYC).", "BoltzTraP2, band interpolation and Boltzmann transport (4 atoms, 6 bands, 423 irreducible k-points): 20 s on 4 vCPUs (AMD EPYC).", "Together these used 13 vCPU-minutes."]}}